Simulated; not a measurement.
{"formula": "Sc6HfIn", "space_group": "P4/mmm", "property": "plasma frequency and Fermi velocity", "method": {"name": "r²SCAN", "program": "The DFT code and BoltzTraP2 26.3.1", "known_error": "In our tests on 28 metals, its plasma frequencies missed the measured ones by 13% in the median and were mostly too high, most of all in the magnets Fe and FeSn, at 1.7 and 2.6 times the measured."}, "notes": ["BoltzTraP2 interpolated the bands from 108 irreducible k-points. The sums over the Fermi surface are at 300 K, without spin–orbit coupling. The plasma frequency is Drude's, unscreened. All electrons are taken to have one mean free path λ, which isn't calculated. Correlations that make electrons heavier are left out."], "caution": "The crystal's structure or ground state is in some doubt; see the notes after the results.", "values": {"plasma_frequency_eV": 2.09, "rms_fermi_velocity_1e5_m_per_s": 2.08, "resistivity_times_mean_free_path_1e-16_ohm_m2": 26.0, "lowest_plasma_frequency_eV": 1.88, "highest_plasma_frequency_eV": 2.44, "resistivity_times_mean_free_path_along_best_axis_1e-16_ohm_m2": 21.8, "resistivity_times_mean_free_path_along_worst_axis_1e-16_ohm_m2": 28.8}, "structure": {"cell": {"a": 4.537, "c": 9.165}, "sites": [["Sc", "1a", 0, 0, 0], ["Sc", "1b", 0, 0, 0.5], ["Sc", "4i", 0, 0.5, 0.2458], ["Hf", "1c", 0.5, 0.5, 0], ["In", "1d", 0.5, 0.5, 0.5]], "relaxed_in": "r²SCAN", "starting_structure": "a calculated one from the Alexandria database"}, "ground_state": {"method": "r²SCAN", "program": "dft", "energy_above_hull_meV_per_atom": 69, "magnetic_order": "none", "kind_of_order_is_decided_in_this_method": false}, "notes_on_the_results": {"notes": ["The plasma frequency is 1.88 eV in the ab plane and 2.44 along c, with a root mean square of 2.09. On their own k-mesh, these sums have 0.90 states per eV and atom at the Fermi level.", "The resistivity times λ is 28.8 × 10⁻¹⁶ Ω m² in the ab plane and 21.8 along c, with a harmonic mean of 26.0.", "The remaining notes are on the crystal's structure and ground state.", "The magnetic order is undecided, since the lowest states are too close to rank with confidence."]}, "run_times": {"this_property": ["r²SCAN single point with band energies, 2 runs (8 atoms, 216 k-points): 17 s (bands at 50 k-points) and 23 s (bands at 108 k-points) on 4 vCPUs (AMD EPYC).", "r²SCAN single point with band energies (8 atoms, 216 k-points, bands at 320 k-points): 16 s on 16 vCPUs (AMD EPYC).", "BoltzTraP2, band interpolation and Boltzmann transport, 2 runs (8 atoms): 3 s (7 bands, 50 irreducible k-points) and 3 s (8 bands, 108 irreducible k-points) on 4 vCPUs (AMD EPYC).", "Together these used 7.3 vCPU-minutes."]}}